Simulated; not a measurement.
{"formula": "SrB4O7", "space_group": "Pmn2_1", "property": "vacancy", "of": {"defect": "O vacancy", "site": ["O", "4b", 0.1355, 0.7266, 0.1346], "charge": 0}, "method": {"name": "r²SCAN supercell, relaxed in a fixed cell", "program": "dft", "known_error": "In 25 pure metals the vacancy's energy was 0.3 eV from the measured one on average and up to 1.1 eV off, and O's in twelve oxides 0.8 eV and up to 1.9; no alloy or metallic compound was checked, and of magnetic compounds only two oxides, whose O vacancies were 0.3 and 0.9 eV too high."}, "notes": ["It is in a supercell of 120 atoms that repeats every 9.6 Å.", "In the compound the chemical potential of O is at most its element's, and wherever it is lower, the vacancy costs less by as much.", "Only the neutral defect was calculated, though in a crystal with a gap a charged one may cost less.", "An element's sites are numbered in the order in which the structure lists them.", "The remaining notes are on the crystal's structure and ground state.", "The gap in r²SCAN is typically 20 to 30% too narrow, by our tests."], "structure": {"cell": {"a": 10.719, "b": 4.429, "c": 4.238}, "sites": [["Sr", "2a", 0, 0.2117, 0], ["B", "4b", 0.1217, 0.674, 0.4707], ["B", "4b", 0.249, 0.8218, 0.9954], ["O", "2a", 0, 0.7722, 0.5766], ["O", "4b", 0.1355, 0.7266, 0.1346], ["O", "4b", 0.1414, 0.357, 0.5421], ["O", "4b", 0.2223, 0.868, 0.6383]], "relaxed_in": "r²SCAN", "starting_structure": "a measured one from the Crystallography Open Database"}, "values": {"formation_energy_with_its_atom_put_in_its_element_eV": 6.31, "the_same_with_no_atom_moved_eV": 6.96, "element_as": "O₂ molecules", "change_of_net_moment_muB": 0.0}, "ground_state": {"method": "r²SCAN", "program": "dft", "energy_above_hull_meV_per_atom": 0, "magnetic_order": "none"}, "notes_on_the_results": {"notes": ["Of the sites that DFT relaxed, the cheapest is O2.", "Relaxing moves the nearest atoms: 2 B by 0.21 Å inwards on average. The distances that shorten by 0.4 Å or more, to under 3.6 Å, are 1 B–B from 2.52 to 1.99 Å and 1 B–O from 3.64 to 3.16 Å.", "The crystal's gap in r²SCAN is 8.01 eV, and the vacancy leaves 2.0 electrons in it, about 1.3 eV above the valence band, and 2.0 empty states in it, about 7.6 eV above the valence band.", "A learned potential (PET-OMat) gave DFT its first guesses. It also pushed the atoms around this vacancy to look for other minima, and the lowest that it reached in that way led DFT to the same energy as another starting structure. Also relaxed: O3, 0.31 eV higher (its largest move is O's 0.34 Å, its shortest new contact is B–B at 2.04 Å and its highest filled level lies about 1.3 eV above the valence band); O1, 0.58 eV higher (its largest move is B's 0.23 Å, its shortest new contact is B–B at 2.17 Å and its highest filled level lies about 1.4 eV above the valence band); O4, 0.91 eV higher (its largest move is B's 0.29 Å, its shortest new contact is B–B at 2.10 Å and its highest filled level lies about 1.9 eV above the valence band)."]}, "run_times": {"this_property": ["The learned potential PET-OMat, relaxations of a supercell with a vacancy (119 atoms, 4 defect positions): 4.0 min on 16 vCPUs (AMD EPYC).", "r²SCAN relaxation in a fixed cell, 10 runs (8 k-points): from 33 s (119 atoms, 5 steps) to 75 s (119 atoms, 16 steps) on 16 vCPUs, summing to 7.7 min.", "r²SCAN single point, 23 runs (119 atoms): from 20 s (8 k-points) to 45 s (8 k-points, spin-polarised) on 16 vCPUs, summing to 14 min.", "r²SCAN single point, 2 runs (24 atoms): 19 s (40 k-points) and 31 s (90 k-points) on 4 vCPUs (AMD EPYC).", "Together these used 7.0 vCPU-hours.", "Its runs, timed or not, include those on the perfect crystal, but not any shared ones behind its element's energy."]}}